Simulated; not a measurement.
{"property": "formation energy and charge levels of a defect in a 2D semiconductor or insulator", "host": "monolayer h-BN (honeycomb)", "formula": "BN", "defect": "Sb on a site of N", "symbol": "Sb_N", "series": ["Atoms on a site of N, in monolayer h-BN, with what is put in changing", "Monolayers with Sb on the site of an anion, with the host changing"], "method": "Plane-wave PAW DFT in our DFT code, on a free-standing monolayer that repeats only in its plane, with no symmetry and no vibrations. r²SCAN+rVV10 made 64 rough relaxations in a cell of 50 sites at one k-point, from different sites, remade bonds, random moves and net spins, and from the lowest neutral shapes among 120 relaxations in the learned potential PET-MAD and in another. r²SCAN+rVV10 relaxed the lowest few at each charge in the main cell of 162 sites at Γ, and HSE06, which has no dispersion here, relaxed the lowest few of those, and each charge's shape at the next. r²SCAN+rVV10 also tried HSE06's lowest. rev-vdW-DF2 relaxed only r²SCAN+rVV10's lowest, or failing that HSE06's. Each of these three functionals has its own lattice, which is held. Forces were brought under 0.025 eV/Å. The charges from −2 to +2 were tried. The screened hybrid is a single point on HSE06's structure. It is r²SCAN with a share of exact exchange that follows the sheet's calculated screening, from 18% at short range to 100% at long range. Spin–orbit coupling is only in the values that name it, which are single points with any moment along the normal. Each listed charge's lowest state in the main cell was tested by our DFT code's search for lower electronic states. A charged cell is corrected to a lone defect by our own form of the dielectric-slab correction (after Komsa and others, Phys. Rev. X 4, 031044), with r²SCAN+rVV10's static polarisabilities and the far atoms' potentials. The large cell has 288 sites.", "lab_check_and_known_error": "This kind missed its lab check for levels, sites and ionisation energies, and passed it for the type of doping. The levels were measured by tunnelling in Mo and W dichalcogenides on substrates, while these sheets are free, and are themselves uncertain by 0.1 to 0.35 eV. With spin–orbit shifts added, HSE06's one-electron levels missed 21 measured depths by 0.30 eV on average (14% of the gap, against a mark of 10%), mostly by being shallower, and ordered 87% of clearly different pairs rightly. Its charge transition levels missed 12 by 0.29 eV (15%), the screened hybrid's by 0.27 (14%), and both ordered only 55% rightly. HSE06 had the measured type of doping in 24 of 26 cases, and the site, shape or spin in 10 of 14, some of them measured on thicker crystals, and two hosts' ionisation energies missed by 3% on average. Before doubtful measurements were set aside those were 25 of 29, 10 of 15 and, for three hosts, 6%. No formation energy was checked against a measurement. In r²SCAN+rVV10, and mostly in Mo and W dichalcogenides, a cell about twice as large moved formation energies and levels by 0.02 eV on average (under 1% of the mean energy or gap), though a shallow carrier's can move by 0.2. In that functional VASP repeated 49 formation energies to 0.02 eV on average (0.7% of their mean size), and 99 levels to under 0.01 eV (0.3% of the gap). In 59 cases from across this kind, a search with three times the starts found an HSE06 state that was over 0.1 eV lower (4% of a typical gap) at 10 of 195 charges, by up to 0.85 eV, though at none in a Mo or W dichalcogenide.", "definitions": "A defect counts as named while its guests stay near their sites and no other atom leaves its own by most of a bond. Other defects of the same atoms, such as swaps, weren't searched in full. Charge transition levels are thermodynamic, between the lowest shapes and spins found at each charge, and include the weakly screened energy of charging a sheet in vacuum. Of the band gaps, only the screened hybrid's and G₀W₀'s have that energy too, so a level just beyond another method's edge (a negative depth) can be inside a free sheet's gap. The screened hybrid's depths can be a few tenths of an eV too large, as its gap is mostly wider than G₀W₀'s and lacks spin–orbit coupling. A substrate or a dielectric would narrow the gap, and make donors and acceptors shallower. A carrier spreads over the cell if its mean weight on the outer half of the atoms is over 60% of that on all. A charge that is only such a carrier isn't counted, and a method that doesn't hold a charge has no value for its levels. A defect that is positive at mid-gap acts as a donor, and one that is negative as an acceptor, while a neutral one may still be a deep trap. There two charges are given where a level lies within 0.1 eV, and a neutral defect's spread carrier counts as given up. The screening length is 2π times the in-plane polarisability. One-electron levels are Kohn–Sham eigenvalues above that method's valence band, aligned by the far atoms with no charge correction. They're among the ten bands on either side of the last filled one, less those that spread over the cell. Without spin or spin–orbit coupling each holds two electrons. HSE06's solid reservoirs have r²SCAN+rVV10's cells, which are scaled to its own minimum unless they hold layers, chains or molecules. In a limit that is rich in one of the host's elements, the monolayer sets the other's, and no further compound is considered. A method in which the monolayer is unstable against its elements has no such limits. Heights count from the bent sheet, and nearest atoms are in Å from the defect's middle, with z along the normal. Moments are Hirshfeld's. A small v is a vacancy.", "notes": ["The bottom of this sheet's conduction band is a weakly bound state near the vacuum level, so depths from it are less sure.", "Sb_N(+1) bends or strains the whole cell, so its energy depends on the cell's size.", "Sb_N(-1) bends or strains the whole cell, so its energy depends on the cell's size.", "At the charge +2, HSE06 didn't hold a further hole at the defect.", "At the charge -2, HSE06 didn't hold a further electron at the defect."], "host_values": {"lattice_constants_Å": {"HSE06": [2.495], "r²SCAN+rVV10": [2.499], "rev-vdW-DF2": [2.509]}, "bonds_in_HSE06_Å": {"B–N": [1.44]}, "band_gap_eV": {"HSE06": 5.67, "screened hybrid": 7.72, "r²SCAN+rVV10": 5.21, "rev-vdW-DF2": 4.36, "r²SCAN+rVV10 with spin–orbit coupling": 5.21, "G₀W₀ from r²SCAN, on HSE06's structure": 7.34}, "valence_band_from_the_vacuum_eV": {"HSE06": -6.57, "screened hybrid": -7.85, "r²SCAN+rVV10": -6.04, "rev-vdW-DF2": -5.97, "r²SCAN+rVV10 with spin–orbit coupling": -6.04}, "static_screening_length_in_r²SCAN+rVV10_Å": 8.6, "formation_energy_eV_per_formula_unit": {"HSE06": -2.67, "r²SCAN+rVV10": -2.69, "rev-vdW-DF2": -2.55}}, "formation_energy_when_neutral_eV": {"caution": "Some of these results are doubtful; see the notes after them.", "from solid Sb (R-3m) and N₂ gas": {"HSE06": 6.3, "r²SCAN+rVV10": 6.44, "rev-vdW-DF2": 6.2, "r²SCAN+rVV10 in the large cell": 6.43}, "on the two limits": "They are lower bounds, since a guest's own compounds with the host's elements may form first, which can raise them by several eV.", "B-rich, with Sb from solid Sb (R-3m)": {"HSE06": 3.63, "r²SCAN+rVV10": 3.75, "rev-vdW-DF2": 3.65}, "N-rich, with Sb from solid Sb (R-3m)": {"HSE06": 6.3, "r²SCAN+rVV10": 6.44, "rev-vdW-DF2": 6.2}, "notes_on_the_results": {"caution": ["The defect bends or strains the whole cell, so its energies depend on the cell's size, and a substrate would change them."]}}, "charge_with_the_Fermi_level_at_mid_gap": {"HSE06": "0", "screened hybrid": "0", "r²SCAN+rVV10": "0", "rev-vdW-DF2": "0"}, "charges_stable_within_the_gap": {"HSE06": [0, -1], "screened hybrid": [1, 0, -1]}, "charge_transition_levels": [{"transition": "(+1/0)", "from_the_vacuum_eV": {"HSE06": -6.57, "screened hybrid": -6.65, "r²SCAN+rVV10": -6.43, "rev-vdW-DF2": -6.5, "r²SCAN+rVV10 with spin–orbit coupling": -6.41, "r²SCAN+rVV10 in the large cell": -6.43}, "above_the_valence_band_eV": {"HSE06": -0.01, "screened hybrid": 1.19, "r²SCAN+rVV10": -0.39, "rev-vdW-DF2": -0.53, "r²SCAN+rVV10 with spin–orbit coupling": -0.37, "r²SCAN+rVV10 in the large cell": -0.39}, "below_the_conduction_band_eV": {"HSE06": 5.67, "screened hybrid": 6.53, "r²SCAN+rVV10": 5.59, "rev-vdW-DF2": 4.89, "r²SCAN+rVV10 with spin–orbit coupling": 5.58, "r²SCAN+rVV10 in the large cell": 5.59}}, {"transition": "(0/-1)", "from_the_vacuum_eV": {"HSE06": -1.06, "screened hybrid": -1.07, "r²SCAN+rVV10": -1.17, "rev-vdW-DF2": -1.47, "r²SCAN+rVV10 with spin–orbit coupling": -1.17, "r²SCAN+rVV10 in the large cell": -1.17}, "above_the_valence_band_eV": {"HSE06": 5.5, "screened hybrid": 6.78, "r²SCAN+rVV10": 4.87, "rev-vdW-DF2": 4.5, "r²SCAN+rVV10 with spin–orbit coupling": 4.87, "r²SCAN+rVV10 in the large cell": 4.87}, "below_the_conduction_band_eV": {"HSE06": 0.16, "screened hybrid": 0.94, "r²SCAN+rVV10": 0.33, "rev-vdW-DF2": -0.14, "r²SCAN+rVV10 with spin–orbit coupling": 0.33, "r²SCAN+rVV10 in the large cell": 0.33}}], "agreement_of_the_methods": "HSE06, r²SCAN+rVV10 and rev-vdW-DF2 agree on the sign of the formation energy from the elements, and span 0.24 eV, or 4% of the largest. HSE06, screened hybrid, r²SCAN+rVV10 and rev-vdW-DF2 agree on its charge at mid-gap. From the vacuum, the 4 functionals' (+1/0) levels span 0.22 eV, or 4% of HSE06's gap. From the vacuum, the 4 functionals' (0/-1) levels span 0.41 eV, or 7% of HSE06's gap.", "states": [{"charge": 1, "method": "HSE06", "net_spin_μB": 1, "structure": "One Sb lies 1.84 Å along the normal from a site of N, with 3 B at 2.24, 2.33 and 2.35 Å. The sheet bends by 0.8 Å across the cell.", "largest_moments_μB": ["Sb 0.48", "B 0.10", "B 0.09", "N 0.08", "N 0.07"], "Bader_charges_e": ["Sb +0.28"], "one_electron_levels_in_the_gap_eV": {"HSE06": ["3.63: up, empty, 67% on B, 17% on N, 16% on Sb", "4.83: up, empty, 52% on B, 35% on Sb, 13% on N", "5.11: up, empty, 63% on B, 21% on Sb, 16% on N", "5.49: up, empty, 73% on B, 23% on N", "5.53: up, empty, 63% on B, 25% on N, 12% on Sb", "5.64: up, empty, 54% on B, 41% on N, 5% on Sb", "0.93: down, empty, 40% on Sb, 35% on B, 25% on N", "3.73: down, empty, 67% on B, 17% on N, 16% on Sb", "5.16: down, empty, 65% on B, 18% on Sb, 17% on N", "5.37: down, empty, 55% on B, 29% on Sb, 16% on N", "5.57 (×2): down, empty, 69% on B, 24% on N, 7% on Sb", "5.66: down, empty, 55% on B, 41% on N, 5% on Sb"], "r²SCAN+rVV10 with spin–orbit coupling": ["0.26: empty", "2.94: empty", "3.03: empty", "4.13: empty", "4.44: empty", "4.48: empty", "4.69: empty", "4.76: empty", "4.82 (×2): empty", "4.86: empty", "5.14 (×3): empty", "5.16: empty"]}, "charge_correction_eV": 0.9, "nearest_atoms": ["Sb 0.00 0.00 -2.53", "B -1.42 0.77 -0.84", "B -0.05 -1.62 -0.86", "B 1.46 0.85 -1.07", "N -1.24 2.16 -0.63", "N 1.24 -2.16 -0.64", "N -2.53 -0.01 -0.50", "N -1.28 -2.19 -0.50", "N 2.55 0.03 -0.67", "N 1.30 2.21 -0.66", "B 2.52 -1.42 -0.60", "B 0.03 2.90 -0.58", "B -2.53 -1.46 -0.42"]}, {"charge": 0, "method": "HSE06", "net_spin_μB": 0, "structure": "One Sb lies 1.77 Å along the normal from a site of N, with 3 B at 2.21 Å. The sheet bends by 0.9 Å across the cell.", "Bader_charges_e": ["Sb +0.18"], "one_electron_levels_in_the_gap_eV": {"HSE06": ["0.52 (×2): filled, 38% on B, 31% on N, 31% on Sb", "4.93: empty, 72% on B, 16% on N, 12% on Sb"], "r²SCAN+rVV10 with spin–orbit coupling": ["0.38 (×2): filled", "0.55 (×2): filled", "4.17 (×2): empty"]}, "nearest_atoms": ["Sb 0.00 -0.01 -2.61", "B 0.00 -1.65 -1.13", "B 1.43 0.83 -1.14", "B -1.43 0.83 -1.14", "N 1.26 -2.20 -0.70", "N -1.26 -2.20 -0.70", "N 2.54 0.01 -0.71", "N -2.54 0.01 -0.71", "N -1.28 2.20 -0.72", "N 1.28 2.20 -0.72", "B 2.50 -1.44 -0.62", "B -2.50 -1.44 -0.63", "B 0.00 2.89 -0.65"]}, {"charge": -1, "method": "HSE06", "net_spin_μB": 1, "structure": "One Sb lies 1.92 Å along the normal from a site of N, with 3 B at 2.25 Å. The sheet bends by 0.8 Å across the cell.", "largest_moments_μB": ["Sb 0.20", "B 0.16", "B 0.16", "B 0.16"], "Bader_charges_e": ["Sb -0.00"], "one_electron_levels_in_the_gap_eV": {"HSE06": ["0.25: up, filled, 50% on Sb, 34% on B, 15% on N", "0.40: up, filled, 86% on N, 14% on B", "1.79 (×2): up, filled, 39% on B, 36% on Sb, 25% on N", "4.60: up, filled, 65% on B, 20% on Sb, 14% on N", "0.40: down, filled, 86% on N, 14% on B", "0.60: down, filled, 55% on Sb, 37% on B, 9% on N", "1.89 (×2): down, filled, 39% on B, 37% on Sb, 23% on N"], "r²SCAN+rVV10 with spin–orbit coupling": ["0.07: filled", "0.14: filled", "0.35: filled", "0.41 (×2): filled", "1.58: filled", "1.64: filled", "1.77: filled", "1.85: filled", "4.16: filled", "5.05: empty"]}, "charge_correction_eV": 0.97, "nearest_atoms": ["Sb 0.00 -0.02 -2.61", "B 0.00 -1.52 -0.93", "B -1.33 0.77 -0.97", "B 1.33 0.77 -0.97", "N 1.26 -2.16 -0.52", "N -1.26 -2.16 -0.52", "N 2.51 0.01 -0.55", "N -2.51 0.01 -0.55", "N -1.26 2.19 -0.59", "N 1.25 2.19 -0.59", "B 2.49 -1.42 -0.45", "B -2.49 -1.42 -0.46", "B 0.00 2.89 -0.52"]}], "run_times": ["r²SCAN+rVV10 single point in our DFT code (50 atoms): 9 s on 4 vCPUs (AMD EPYC).", "r²SCAN+rVV10 rough relaxations of the search, up to eight in turn, in our DFT code, 15 runs (50 atoms): 35 to 4,503 s each on 4 vCPUs (AMD EPYC, Intel Xeon).", "relaxations with a learned potential, and not DFT (50 atoms): 10 s on one shared H100.", "relaxations with the learned potential PET-MAD, and not DFT (50 atoms): 152 s on 16 vCPUs (AMD EPYC).", "r²SCAN+rVV10 single point in our DFT code, 5 runs (162 atoms): 28 to 100 s each on 16 vCPUs (AMD EPYC).", "r²SCAN+rVV10 relaxation in our DFT code, 7 runs (162 atoms): 88 to 1,319 s each on 16 vCPUs (AMD EPYC, Intel Xeon).", "HSE06 single point in our DFT code (162 atoms): 16 s on one H200.", "HSE06 relaxation in our DFT code, 10 runs (162 atoms): 16 to 56 s each on one H200.", "HSE06 search for a lower electronic state in our DFT code, 3 runs (162 atoms): 30 to 33 s each on one H200.", "r²SCAN+rVV10 search for a lower electronic state in our DFT code, 3 runs (162 atoms): 114 to 211 s each on 16 vCPUs (AMD EPYC).", "screened hybrid single point in our DFT code (162 atoms): 33 s on one H200.", "screened hybrid single point with a search for a lower electronic state in our DFT code, 2 runs (162 atoms): 42 to 70 s each on one H200.", "rev-vdW-DF2 single point in our DFT code (162 atoms): 27 s on 16 vCPUs (AMD EPYC).", "rev-vdW-DF2 relaxation with a search for a lower electronic state in our DFT code, 3 runs (162 atoms): 90 to 310 s each on 16 vCPUs (AMD EPYC).", "r²SCAN+rVV10 spin–orbit single point in our DFT code (162 atoms): 14 s on one H200.", "r²SCAN+rVV10 spin–orbit single point with a search for a lower electronic state in our DFT code, 3 runs (162 atoms): 14 to 25 s each on one H200.", "r²SCAN+rVV10 single point in our DFT code (288 atoms): 11 s on one H200.", "r²SCAN+rVV10 relaxation in our DFT code, 3 runs (288 atoms): 12 to 35 s each on one H200.", "screened hybrid single point with a search for a lower electronic state in our DFT code (162 atoms): 86 s on one H100."]}